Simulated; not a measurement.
{"property": "adsorption energy", "adsorbate": "iPrOH", "adsorbate_name": "isopropanol", "adsorbate_formula": "C3H8O", "surface": "bare NiAl(110)", "series": ["Adsorption of water and the alcohols, ROH, on bare NiAl(110), changing the group R", "Adsorption of iPrOH on bare silicides and aluminides, changing the compound"], "definition": "The energy of the slab with one adsorbate, less those of the relaxed clean slab and the free adsorbate, so that a negative one means binding. It has no zero-point, thermal or spin–orbit term.", "method": "Plane-wave PAW DFT, with a dipole correction and Gaussian smearing of 0.2 eV, extrapolated to none. r²SCAN+rVV10 relaxed the slabs at a cutoff of 570 eV with a shifted 2×2 mesh, and their energies are single points with a Γ-centred 3×3 mesh. rev-vdW-DF2 and vdW-DF2 each relaxed the lowest structure and its references again, with no search of its own (so a looser form may be lower in it) and with the slab scaled to its own lattice, at 510 eV (570 for vdW-DF2). The free adsorbate is in a box, at Γ with 0.01 eV of smearing, relaxed from a conformer that the learned potential OrbMol chose. The DFT code's cutoffs are the middle of a smooth edge, and its single points have its search for lower electronic states. The slab's runs have no spin.", "slab": "The slab was cut from the bulk crystal, with 4 atomic layers. The lowest 2 are held at the bulk's places. Its cell has 32 Ni and 32 Al, and one adsorbate on one side, which is 1.08 per nm².", "search": "The learned potential PET-MAD with D3 and another learned potential proposed poses from 240 starts and 48 further moves. DFT took a few steps in 10 trials, and went on to relax 4. The search was for the whole molecule, and didn't look for its reactions, whose products may lie much lower. Starts were put in contact, so a barrier may lie between the gas and a structure here.", "known_errors": "Against 16 measured energies of NH₃ and small organic molecules on Cu, Ag, Au and Pt, r²SCAN+rVV10 failed our check. It missed them by 0.22 eV on average (31% of their mean), always binding too strongly, and changes between like cases by 0.22 eV (42%). The other methods' errors in the energies were 11% in rev-vdW-DF2, 34% in vdW-DF2 and 55% in RPBE (4 cases). Against the RPA on its own structures, on Cu, Ru, Mo and TiN, r²SCAN+rVV10 bound molecules more strongly by 0.42 eV on average (44%, in 38 cases), and atoms and radicals by 0.45 eV (12%, in 17). rev-vdW-DF2 did so by 21% and 13%. In 70 random cases, two searches that were at least as thorough as this one differed by over 0.05 eV in five (by up to 1.2 eV, or about 50%), and in a sixth only one of them found a minimum with the molecule whole. So a lower structure is missed in a few per cent or more. In 25 cases, 1.3 to 2 times the area moved the energy by 0.02 eV on average (1%), and 0.19 at most. On ten metallic faces two more held layers moved CO's and O's energies by 0.06 eV on average (2%), and by 0.13 at most.", "adsorption_energy_eV": {"r²SCAN+rVV10": -0.94, "rev-vdW-DF2": -0.84, "vdW-DF2": -0.65}, "agreement": "The 3 functionals agree on the sign. They span 0.29 eV, or 31% of r²SCAN+rVV10's value.", "log10_of_the_desorption_rate_per_s": {"about": "Only an estimate, which takes the binding energy for the barrier. Its prefactor of 1e16 per second is assumed, and could be off by two or three powers of ten. Each 0.1 eV of error in the energy is about another, and r²SCAN+rVV10 mostly binds too strongly, so the true rate is probably higher, and may lie outside the range. A reaction may come first.", "150 °C": {"r²SCAN+rVV10": 5, "range_over_the_functionals": [5, 8]}, "300 °C": {"r²SCAN+rVV10": 8, "range_over_the_functionals": [8, 10]}}, "in_r²SCAN+rVV10": {"geometry": {"about": "A bond here is a distance within 0.4 Å of the sum of two covalent radii, or 0.3 Å with H.", "binding": "Its O is bonded to 1 Al of the surface.", "bonds_to_the_surface": {"adsorbate O (which had bonds to 1 C and 1 H) to surface Al": {"ang": [1.98], "bond_index_ICOBI": [0.34]}}, "height_of_its_lowest_O_over_the_outermost_Al_and_Ni_ang": 2.22, "its_most_changed_bonds_free_and_adsorbed_ang": {"C–O": [[1.432, 1.482]], "C–C": [[1.519, 1.507], [1.513, 1.508]]}, "angles_free_and_adsorbed_deg": {"at its bonded O": [[108.0], [111.4]]}, "largest_move_in_the_slab_but_for_H_ang": {"Al": 0.16}, "shortest_distance_to_its_periodic_images_ang": 6.18}, "parts_of_the_energy_eV": {"straining_the_slab": 0.07, "straining_the_adsorbate": 0.11, "between_its_periodic_images_without_the_slab": 0.0, "joining_the_two_in_those_shapes": -1.12}, "rVV10's_term_within_the_whole_eV": -0.29, "bader_charges_e": {"net_on_the_adsorbate's_atoms": -0.11, "at_its_closest_bonds_before_and_after": {"adsorbate O (which had bonds to 1 C and 1 H)": [-1.11, -1.27], "surface Al": [1.51, 1.84]}}, "dipole_of_the_free_adsorbate_debye": 1.6, "work_function_clean_and_covered_eV": [4.87, 3.64], "structure": {"about": "In Å, from the slab's nearest atom, with z along the outward normal.", "cell_ang": [[11.43, 0.0, 0.0], [-5.715, 8.082, 0.0], [0.0, 0.0, 27.0]], "adsorbate": ["C 1.50 0.11 3.88", "C 0.57 0.81 2.92", "C -0.61 1.50 3.57", "O 0.02 -0.19 1.97", "H 0.97 -0.65 4.46", "H 2.32 -0.37 3.34", "H 1.93 0.83 4.57", "H 1.13 1.51 2.29", "H -1.25 1.93 2.80", "H -1.19 0.79 4.17", "H -0.25 2.30 4.21", "H 0.35 -1.08 2.17"], "nearest_atoms_of_the_slab": ["Al 0.00 0.00 0.00", "Ni 1.44 2.01 -0.37", "Ni 1.45 -2.03 -0.37", "Ni -1.43 2.01 -0.37", "Ni -1.43 -2.03 -0.37", "Al 2.88 -0.01 -0.19", "Al -2.86 -0.01 -0.18", "Al 0.01 4.03 -0.17", "Al 0.01 -4.04 -0.16", "Al 2.87 4.03 -0.17"]}}, "as_the_other_functionals_relaxed_it": {"rev-vdW-DF2": {"lattice_longer_by_percent": 0.8, "bond_from_its_O_to_Al_ang": 2.02}, "vdW-DF2": {"lattice_longer_by_percent": 2.8, "bond_from_its_O_to_Al_ang": 2.05}}, "orbital_levels_from_the_vacuum_eV": {"about": "An empty level within 1.2 eV of the vacuum is left out.", "r²SCAN+rVV10": {"free_adsorbate": {"highest_filled": -6.49}}}, "runs_below": "They are those on the slab with its adsorbate, and any that ran out of memory. The references' had like inputs, and are left out with their warnings. The first steps were stopped after six on purpose, which the DFT code can call a failure.", "run_times": ["relaxations with a learned potential, and not DFT (76 atoms): 33 s on one shared H100.", "search for poses with the learned potential PET-MAD-S 1.6.0 and D3 (76 atoms): 829 s on 16 vCPUs (AMD EPYC).", "r²SCAN+rVV10 first steps from several poses in the DFT code, 3 runs (76 atoms): 491 to 1,552 s each on 8 vCPUs (AMD EPYC, Intel Xeon).", "r²SCAN+rVV10 relaxation, 4 runs (76 atoms): 41 to 669 s each on 8 vCPUs (AMD EPYC, Intel Xeon).", "r²SCAN+rVV10 single point, 3 runs (76 atoms): 310 to 903 s each on 8 vCPUs (Intel Xeon).", "rev-vdW-DF2 relaxation (76 atoms): 390 s on 8 vCPUs (Intel Xeon).", "rev-vdW-DF2 single point (76 atoms): 55 s on 8 vCPUs (AMD EPYC).", "vdW-DF2 relaxation (76 atoms): 602 s on 8 vCPUs (Intel Xeon).", "vdW-DF2 single point (76 atoms): 80 s on 8 vCPUs (AMD EPYC)."]}